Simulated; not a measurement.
{"formula": "K2CaHfSe4", "space_group": "P2/m", "property": "band gap", "method": {"name": "HSE06, without phonons or spin–orbit coupling, but for the values that name the coupling", "program": "dft", "known_error": "In our tests on 150 semiconductors to which it gave 1 to 4 eV, HSE06 missed the measured gap by 0.3 eV on average, and was up to about 1 eV too narrow in ionic ones."}, "notes": ["The change that spin–orbit coupling makes to the gap is from HSE06 made self-consistent with it.", "In our tests on 16 gaps under 4 eV, HSE06 with the coupling was 0.2 eV narrower than measured on average, and it can be 1 eV narrower in an ionic crystal."], "caution": "The crystal's structure or ground state is in some doubt; see the notes after the results.", "structure": {"cell": {"a": 7.166, "b": 4.055, "c": 7.847, "beta": 106.9}, "sites": [["K", "1a", 0, 0, 0], ["K", "1e", 0.5, 0.5, 0], ["Ca", "1f", 0, 0.5, 0.5], ["Hf", "1g", 0.5, 0, 0.5], ["Se", "2m", 0.2604, 0, 0.7038], ["Se", "2n", 0.2861, 0.5, 0.3003]], "relaxed_in": "r²SCAN+rVV10", "starting_structure": "a calculated one from the Alexandria database"}, "values": {"band_gap_eV": 1.7, "gap_type": "direct", "valence_top_at": "Γ", "conduction_bottom_at": "Γ", "least_direct_gap_eV": 1.7, "band_gap_with_spin_orbit_eV": 1.63, "least_direct_gap_with_spin_orbit_eV": 1.63}, "ground_state": {"method": "r²SCAN+rVV10", "program": "dft", "energy_above_hull_meV_per_atom": 27, "band_gap_eV": 1.22, "band_gap_with_spin_orbit_eV": 1.16, "magnetic_order": "none"}, "notes_on_the_results": {"notes": ["The remaining notes are on the crystal's structure and ground state.", "The crystal lies 27 meV per atom above another structure of this formula, one from our own calculations in space group C2/c."]}, "run_times": {"this_property": ["HSE06 single point with band energies (8 atoms, 72 k-points, bands at 2 k-points): 56 s on 16 vCPUs (Intel Xeon).", "HSE06 single point (8 atoms, 16 k-points): 14 s on 16 vCPUs (Intel Xeon).", "HSE06+SOC single point (8 atoms, 16 k-points): 97 s on 16 vCPUs (Intel Xeon).", "Together these used 45 vCPU-minutes."]}}